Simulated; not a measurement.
{"material": "VNi₃ on α-Ga₂O₃(0001)", "family": "contacts to zinc oxide and gallium oxide", "design": {"semiconductor": "alpha-Ga2O3", "face": "(0001)", "contact": "VNi3"}, "name": "VNi₃ on α-Ga₂O₃(0001)", "semiconductor": "alpha-Ga2O3", "semiconductor_face": "(0001)", "contact": "VNi3", "contact_structure": "relaxed from COD 1537762", "contact_space_group": "I4/mmm", "spin": "none, so any magnetic order is left out", "terminating_element": null, "segregated_element": null, "method": "Periodic cells of alternating semiconductor and contact, each with two interfaces and its own orientation of the contact, which takes the strain. The learned potential PET-MAD chose each cell's endings and arrangement. Our DFT code then relaxed all but the semiconductor's middle in r²SCAN (with that build's own PAW datasets, at 540 eV). That build's own runs of the bulk crystals set its energies and levels against tables of the crystals' lattices, energies of formation and HSE06 band edges. Those tables and the comparison with measurements were made beforehand, with older builds of our DFT code. A barrier joins r²SCAN's Fermi level to the bulk's HSE06 band edges through the electrostatic potential in that middle, with spin–orbit coupling in the valence edge. It and the interface energy are means of the cell's two interfaces. The interface energy is against the bulk semiconductor and the strained contact, whose strain energy is the learned potential's, at the chemical potentials given, which are in the middle of any range that is left free, and against the pure element for any added atoms. That with no reservoir has each cell at the potentials that favour it least, of those that the two crystals allow. A relaxation has settled once its forces are under 0.12 eV/Å and the next step promises under 0.03 eV, or once they are under 0.35 eV/Å and two steps have gained under 0.03 eV.", "check_against_measurements": {"summary": "This method failed its comparison with measurements on such contacts. Against published electron barriers of 28 contacts on ZnO and β-Ga₂O₃, it was 0.57 eV off (root mean square), and 0.28 eV too low on average. The difference between two contacts was 0.75 eV off, which is worse than the 0.25 eV of predicting none, as it makes barriers vary with the metal far more than measured ones do. Compounds and interface energies are unchecked. That comparison came before the search was made to favour stoichiometric faces, and a rerun of most of its cases was still worse than predicting none. The calculated gaps of ZnO and β-Ga₂O₃ are only 2.50 and 4.19 eV, against a measured 3.35 (as quoted in Allen's thesis, University of Canterbury, 2008) and 4.88 (as quoted by Mock et al., Physical Review B 96, 245205, 2017), so hole barriers are probably too low. So these values are this method's, and aren't known to be a real contact's.", "properties": {}}, "notes": ["every interface is clean and at 0 K; the search lets the outer 3 to 4 Å of each crystal mix, which for a reactive metal can take up most or all of the contact, as that may be only 11 Å thick", "the search is short and can miss the lowest arrangement, and the barriers have no image lowering or band bending", "the k-mesh is shifted to leave out the zone's centre, so states at a band's very edge aren't sampled; a negative barrier means that the Fermi level lies in the band, and its size is rough", "VASP supplied the band edges' small steps from the k-mesh to the true extrema, and the spin–orbit shift", "in choosing the cells, any more or less O than a stoichiometric face has was priced at whichever end of the semiconductor's range of chemical potentials favours it least"], "electron_barrier_eV": 0.81, "hole_barrier_eV": 3.81, "hse06_band_gap_eV": 4.62, "interface_energy_J_per_m2": 1.76, "interface_energy_with_no_reservoir_J_per_m2": 2.0, "values_are": "means over the cells", "cells_without_a_result": 0, "barrier_standard_error_eV": 0.22, "barrier_standard_error_is": "from these cells' scatter", "chemical_potentials_against_the_elements_eV": {"Ga": -2.59, "O": -1.72, "V": -0.45, "Ni": -0.15}, "cells": [{"contact_face": "(112)", "contact_strains_percent": [1.0, -0.4], "area_angstrom2": 43.0, "formula": "Ga40Ni42O60V18", "electron_barrier_eV": 0.59, "hole_barrier_eV": 4.03, "interface_energy_J_per_m2": 1.62, "k_mesh": [6, 4, 1], "largest_force_eV_per_angstrom": 0.082, "relaxation_settled": true, "thickest_mixed_layer_angstrom": 0.0, "contact_atoms": 60, "contact_atoms_over_3.6_angstrom_from_the_semiconductors": 42, "structure_from_the_learned_potential": {"lattice_angstrom": [[4.984, 0.0, 0.0], [-0.0, 8.633, 0.0], [0.044, -1.466, 38.776]], "species": ["V", "Ni", "Ni", "Ni", "Ni", "Ni", "Ni", "V", "V", "V", "Ni", "Ni", "Ni", "Ni", "Ni", "Ni", "V", "V", "Ga", "Ga", "O", "O", "O", "O", "O", "O", "Ga", "Ga", "Ga", "Ga", "O", "O", "O", "O", "O", "O", "Ga", "Ga", "Ga", "Ga", "O", "O", "O", "O", "O", "O", "Ga", "Ga", "Ga", "Ga", "O", "O", "O", "O", "O", "O", "Ga", "Ga", "Ga", "Ga", "O", "O", "O", "O", "O", "O", "Ga", "Ga", "Ga", "Ga", "O", "O", "O", "O", "O", "O", "Ga", "Ga", "Ga", "Ga", "O", "O", "O", "O", "O", "O", "Ga", "Ga", "Ga", "Ga", "O", "O", "O", "O", "O", "O", "Ga", "Ga", "Ga", "Ga", "O", "O", "O", "O", "O", "O", "Ga", "Ga", "Ga", "Ga", "O", "O", "O", "O", "O", "O", "Ga", "Ga", "V", "V", "Ni", "Ni", "Ni", "Ni", "Ni", "Ni", "V", "V", "V", "Ni", "Ni", "Ni", "Ni", "Ni", "Ni", "V", "Ni", "Ni", "V", "V", "Ni", "Ni", "Ni", "Ni", "Ni", "Ni", "V", "V", "Ni", "Ni", "Ni", "Ni", "Ni", "Ni", "V", "V", "Ni", "Ni", "Ni", "Ni"], "cartesian_positions_angstrom": [[2.469, 1.508, -14.204], [4.974, 5.869, -14.208], [4.96, 1.519, -14.213], [3.7, 3.666, -14.236], [1.235, 3.664, -14.233], [1.233, 7.995, -14.236], [3.718, 7.991, -14.234], [2.479, 5.79, -14.136], [4.973, 0.1, -12.327], [4.944, 4.404, -12.283], [1.211, 2.248, -12.155], [3.724, 2.278, -12.148], [2.492, 0.103, -12.138], [3.742, 6.63, -12.131], [1.228, 6.656, -12.121], [2.438, 4.448, -12.106], [2.514, 1.486, -10.325], [0.101, 5.676, -10.295], [2.537, 7.218, -10.04], [0.017, 2.901, -10.019], [1.6, 5.744, -9.056], [1.756, 0.125, -9.029], [4.047, 1.448, -9.034], [4.219, 7.06, -9.027], [1.742, 2.759, -9.004], [4.265, 4.428, -8.954], [0.012, 8.62, -8.171], [2.51, 4.314, -8.135], [4.972, 5.751, -7.5], [2.496, 1.43, -7.502], [0.773, 7.323, -6.785], [0.749, 1.308, -6.772], [3.483, 8.617, -6.774], [0.993, 4.312, -6.761], [3.259, 3.005, -6.763], [3.238, 5.626, -6.746], [0.005, 2.877, -5.9], [2.493, 7.195, -5.897], [4.983, 0.002, -5.304], [2.492, 4.318, -5.286], [1.742, 8.51, -4.525], [4.221, 1.569, -4.519], [1.516, 2.868, -4.518], [4.236, 4.191, -4.517], [1.728, 5.89, -4.513], [4.011, 7.188, -4.521], [2.492, 1.439, -3.657], [-0.0, 5.755, -3.657], [-0.0, 2.878, -3.064], [2.492, 7.194, -3.064], [0.757, 4.445, -2.24], [3.249, 2.75, -2.24], [0.979, 1.439, -2.24], [3.249, 0.128, -2.24], [0.757, 7.066, -2.24], [3.471, 5.755, -2.24], [2.492, 4.316, -1.417], [-0.0, 0.0, -1.417], [2.492, 1.439, -0.823], [-0.0, 5.755, -0.823], [4.228, 1.311, -0.0], [1.736, 3.006, -0.0], [4.005, 4.316, -0.0], [1.736, 5.627, -0.0], [4.228, 7.322, -0.0], [1.513, 8.633, -0.0], [-0.0, 2.878, 0.823], [2.492, 7.194, 0.823], [2.492, 4.316, 1.417], [4.984, 8.633, 1.417], [3.249, 5.884, 2.24], [0.757, 4.188, 2.24], [3.471, 2.878, 2.24], [0.757, 1.567, 2.24], [3.249, 8.505, 2.24], [0.979, 7.194, 2.24], [-0.0, 5.755, 3.064], [2.492, 1.439, 3.064], [-0.0, 2.878, 3.657], [2.492, 7.194, 3.657], [1.731, 2.748, 4.514], [4.232, 4.44, 4.51], [1.515, 5.761, 4.511], [4.222, 7.065, 4.51], [1.74, 0.126, 4.512], [4.008, 1.445, 4.513], [2.493, 4.317, 5.295], [4.984, 8.633, 5.295], [0.001, 5.754, 5.888], [2.491, 1.441, 5.891], [3.259, 5.622, 6.759], [0.746, 7.317, 6.762], [0.974, 4.324, 6.768], [0.765, 1.31, 6.767], [3.469, 0.01, 6.763], [3.245, 3.0, 6.771], [2.491, 7.193, 7.523], [4.986, 2.876, 7.543], [2.494, 4.315, 8.132], [4.979, 0.002, 8.136], [1.75, 5.884, 8.992], [3.994, 7.198, 9.004], [1.724, 8.503, 9.009], [1.504, 2.896, 9.02], [4.236, 1.57, 9.022], [4.213, 4.188, 9.033], [2.486, 1.446, 9.736], [0.015, 5.762, 9.732], [2.478, 7.193, 10.372], [4.975, 2.887, 10.409], [0.725, 7.075, 11.202], [3.252, 0.106, 11.251], [0.774, 4.444, 11.27], [0.95, 1.428, 11.274], [3.235, 2.75, 11.281], [3.391, 5.766, 11.304], [-0.0, 8.603, 12.255], [2.454, 4.288, 12.281], [4.895, 5.81, 12.532], [2.491, 1.375, 12.562], [2.559, 7.038, 14.336], [3.768, 4.828, 14.366], [1.251, 4.852, 14.372], [2.503, 2.75, 14.384], [1.271, 0.574, 14.389], [3.782, 0.604, 14.391], [0.051, 7.078, 14.525], [0.022, 2.75, 14.568], [2.515, 5.694, 16.375], [1.276, 3.496, 16.478], [3.761, 3.49, 16.479], [3.758, 7.822, 16.471], [1.292, 7.82, 16.475], [0.033, 1.335, 16.452], [0.021, 5.618, 16.449], [2.522, 1.343, 16.446], [2.52, 8.566, 18.485], [2.52, 4.256, 18.484], [0.026, 4.245, 18.508], [0.026, 8.552, 18.499], [3.76, 6.4, 18.465], [3.765, 2.085, 18.489], [1.276, 6.4, 18.466], [1.276, 2.087, 18.489], [0.026, 7.167, 20.496], [0.028, 2.855, 20.519], [2.519, 2.858, 20.508], [2.517, 7.163, 20.509], [1.275, 5.01, 20.509], [1.274, 0.694, 20.508], [3.763, 5.012, 20.509], [3.763, 0.694, 20.509], [2.519, 5.767, 22.532], [2.518, 1.456, 22.529], [0.025, 1.468, 22.517], [0.026, 5.777, 22.51], [3.762, 3.622, 22.55], [3.762, 7.934, 22.529], [1.277, 3.622, 22.551], [1.272, 7.936, 22.527]]}, "structure_relaxed_in_r2scan": {"lattice_angstrom": [[4.984, 0.0, 0.0], [0.0, 8.633, 0.0], [0.052, -1.395, 38.687]], "species": ["V", "Ni", "Ni", "Ni", "Ni", "Ni", "Ni", "V", "V", "V", "Ni", "Ni", "Ni", "Ni", "Ni", "Ni", "V", "V", "Ga", "Ga", "O", "O", "O", "O", "O", "O", "Ga", "Ga", "Ga", "Ga", "O", "O", "O", "O", "O", "O", "Ga", "Ga", "Ga", "Ga", "O", "O", "O", "O", "O", "O", "Ga", "Ga", "Ga", "Ga", "O", "O", "O", "O", "O", "O", "Ga", "Ga", "Ga", "Ga", "O", "O", "O", "O", "O", "O", "Ga", "Ga", "Ga", "Ga", "O", "O", "O", "O", "O", "O", "Ga", "Ga", "Ga", "Ga", "O", "O", "O", "O", "O", "O", "Ga", "Ga", "Ga", "Ga", "O", "O", "O", "O", "O", "O", "Ga", "Ga", "Ga", "Ga", "O", "O", "O", "O", "O", "O", "Ga", "Ga", "Ga", "Ga", "O", "O", "O", "O", "O", "O", "Ga", "Ga", "V", "V", "Ni", "Ni", "Ni", "Ni", "Ni", "Ni", "V", "V", "V", "Ni", "Ni", "Ni", "Ni", "Ni", "Ni", "V", "Ni", "Ni", "V", "V", "Ni", "Ni", "Ni", "Ni", "Ni", "Ni", "V", "V", "Ni", "Ni", "Ni", "Ni", "Ni", "Ni", "V", "V", "Ni", "Ni", "Ni", "Ni"], "cartesian_positions_angstrom": [[2.461, 1.443, -14.162], [4.961, 5.812, -14.145], [4.957, 1.475, -14.17], [3.698, 3.599, -14.188], [1.24, 3.6, -14.19], [1.217, 7.937, -14.177], [3.718, 7.937, -14.171], [2.474, 5.724, -14.106], [4.963, 0.032, -12.25], [4.944, 4.31, -12.23], [1.2, 2.187, -12.102], [3.716, 2.203, -12.114], [2.47, 0.02, -12.097], [3.717, 6.573, -12.072], [1.214, 6.591, -12.067], [2.44, 4.408, -12.085], [2.48, 1.444, -10.325], [0.094, 5.613, -10.303], [2.541, 7.178, -9.988], [0.014, 2.901, -9.987], [1.565, 5.741, -8.969], [1.756, 0.11, -8.982], [4.042, 1.449, -8.987], [4.217, 7.056, -8.955], [1.749, 2.737, -8.954], [4.241, 4.429, -8.896], [0.004, 8.622, -8.156], [2.498, 4.306, -8.115], [4.969, 5.763, -7.514], [2.497, 1.436, -7.52], [0.762, 7.325, -6.725], [0.755, 1.309, -6.728], [3.475, 8.634, -6.722], [0.983, 4.323, -6.711], [3.249, 2.999, -6.706], [3.243, 5.626, -6.692], [0.005, 2.878, -5.902], [2.493, 7.199, -5.897], [4.986, 0.002, -5.305], [2.494, 4.32, -5.287], [1.738, 8.508, -4.484], [4.23, 1.565, -4.478], [1.513, 2.877, -4.48], [4.232, 4.189, -4.476], [1.734, 5.886, -4.471], [4.008, 7.198, -4.479], [2.492, 1.439, -3.657], [0.0, 5.755, -3.657], [0.0, 2.878, -3.064], [2.492, 7.194, -3.064], [0.757, 4.445, -2.24], [3.249, 2.75, -2.24], [0.979, 1.439, -2.24], [3.249, 0.128, -2.24], [0.757, 7.066, -2.24], [3.471, 5.755, -2.24], [2.492, 4.316, -1.417], [0.0, 0.0, -1.417], [2.492, 1.439, -0.823], [0.0, 5.755, -0.823], [4.228, 1.311, 0.0], [1.736, 3.006, 0.0], [4.005, 4.316, 0.0], [1.736, 5.627, 0.0], [4.228, 7.322, 0.0], [1.513, 8.633, 0.0], [0.0, 2.878, 0.823], [2.492, 7.194, 0.823], [2.492, 4.316, 1.417], [4.984, 8.633, 1.417], [3.249, 5.884, 2.24], [0.757, 4.188, 2.24], [3.471, 2.878, 2.24], [0.757, 1.567, 2.24], [3.249, 8.505, 2.24], [0.979, 7.194, 2.24], [0.0, 5.755, 3.064], [2.492, 1.439, 3.064], [0.0, 2.878, 3.657], [2.492, 7.194, 3.657], [1.735, 2.748, 4.479], [4.226, 4.44, 4.477], [1.515, 5.751, 4.478], [4.226, 7.064, 4.477], [1.733, 0.125, 4.479], [4.006, 1.436, 4.48], [2.493, 4.312, 5.304], [4.983, 8.629, 5.305], [0.001, 5.746, 5.893], [2.489, 1.432, 5.895], [3.251, 5.616, 6.711], [0.752, 7.314, 6.715], [0.975, 4.303, 6.718], [0.754, 1.303, 6.719], [3.469, -0.007, 6.719], [3.247, 2.994, 6.723], [2.49, 7.181, 7.527], [4.982, 2.865, 7.546], [2.491, 4.3, 8.139], [4.978, -0.012, 8.144], [1.74, 5.874, 8.933], [4.0, 7.174, 8.953], [1.734, 8.498, 8.949], [1.507, 2.864, 8.966], [4.228, 1.558, 8.97], [4.222, 4.173, 8.966], [2.486, 1.428, 9.765], [0.015, 5.734, 9.758], [2.486, 7.189, 10.358], [4.98, 2.873, 10.401], [0.743, 7.065, 11.144], [3.236, 0.123, 11.199], [0.768, 4.439, 11.2], [0.943, 1.414, 11.234], [3.228, 2.751, 11.228], [3.418, 5.754, 11.215], [-0.01, 8.591, 12.233], [2.444, 4.312, 12.234], [4.887, 5.87, 12.549], [2.506, 1.41, 12.572], [2.552, 7.072, 14.335], [3.776, 4.89, 14.313], [1.271, 4.908, 14.318], [2.52, 2.828, 14.346], [1.275, 0.644, 14.361], [3.789, 0.661, 14.348], [0.048, 7.172, 14.479], [0.027, 2.815, 14.499], [2.516, 5.754, 16.355], [1.272, 3.541, 16.42], [3.773, 3.542, 16.426], [3.751, 7.878, 16.439], [1.293, 7.879, 16.437], [0.034, 1.37, 16.418], [0.029, 5.667, 16.392], [2.53, 1.402, 16.41], [2.522, 8.608, 18.459], [2.521, 4.289, 18.442], [0.03, 4.295, 18.454], [0.026, 8.597, 18.457], [3.765, 6.441, 18.429], [3.769, 2.13, 18.444], [1.277, 6.443, 18.43], [1.278, 2.13, 18.443], [0.03, 7.194, 20.46], [0.028, 2.885, 20.477], [2.521, 2.885, 20.465], [2.522, 7.194, 20.472], [1.281, 5.04, 20.469], [1.275, 0.723, 20.468], [3.762, 5.038, 20.468], [3.768, 0.723, 20.469], [2.522, 5.79, 22.495], [2.521, 1.472, 22.478], [0.032, 1.483, 22.48], [0.028, 5.784, 22.483], [3.766, 3.637, 22.506], [3.765, 7.95, 22.493], [1.278, 3.639, 22.507], [1.273, 7.95, 22.492]]}}, {"contact_face": "(112)", "contact_strains_percent": [1.0, -0.4], "area_angstrom2": 43.0, "formula": "Ga40Ni43O60V16", "electron_barrier_eV": 1.04, "hole_barrier_eV": 3.59, "interface_energy_J_per_m2": 1.91, "rough_electron_barriers_at_the_semiconductors_upper_and_lower_faces_from_the_field_in_its_middle_eV": [0.76, 1.32], "k_mesh": [6, 4, 1], "largest_force_eV_per_angstrom": 0.104, "relaxation_settled": true, "thickest_mixed_layer_angstrom": 0.0, "contact_atoms": 59, "contact_atoms_over_3.6_angstrom_from_the_semiconductors": 40, "structure_from_the_learned_potential": {"lattice_angstrom": [[4.984, 0.0, 0.0], [-0.0, 8.633, 0.0], [0.043, 2.358, 38.609]], "species": ["V", "Ni", "Ni", "Ni", "Ni", "Ni", "Ni", "V", "V", "V", "Ni", "Ni", "Ni", "Ni", "Ni", "Ni", "V", "Ga", "Ga", "O", "O", "O", "O", "O", "O", "Ga", "Ga", "Ga", "Ga", "O", "O", "O", "O", "O", "O", "Ga", "Ga", "Ga", "Ga", "O", "O", "O", "O", "O", "O", "Ga", "Ga", "Ga", "Ga", "O", "O", "O", "O", "O", "O", "Ga", "Ga", "Ga", "Ga", "O", "O", "O", "O", "O", "O", "Ga", "Ga", "Ga", "Ga", "O", "O", "O", "O", "O", "O", "Ga", "Ga", "Ga", "Ga", "O", "O", "O", "O", "O", "O", "Ga", "Ga", "Ga", "Ga", "O", "O", "O", "O", "O", "O", "Ga", "Ga", "Ga", "Ga", "O", "O", "O", "O", "O", "O", "Ga", "Ga", "Ga", "Ga", "O", "O", "O", "O", "O", "O", "Ga", "Ga", "V", "Ni", "Ni", "Ni", "Ni", "Ni", "Ni", "Ni", "V", "V", "V", "Ni", "Ni", "Ni", "Ni", "Ni", "Ni", "V", "Ni", "Ni", "Ni", "Ni", "V", "V", "Ni", "Ni", "Ni", "Ni", "Ni", "Ni", "V", "V", "Ni", "Ni", "Ni", "Ni", "Ni", "Ni", "V", "V", "Ni", "Ni"], "cartesian_positions_angstrom": [[2.455, 7.361, -14.092], [3.704, 5.207, -14.123], [1.201, 5.205, -14.121], [4.951, 7.369, -14.082], [4.955, 3.052, -14.058], [3.721, 0.893, -14.079], [1.207, 0.894, -14.071], [2.456, 3.064, -14.0], [4.924, 4.499, -12.18], [4.955, 0.098, -12.144], [2.48, 0.176, -12.063], [1.242, 6.636, -12.112], [3.696, 6.633, -12.109], [2.447, 4.456, -12.069], [3.718, 2.295, -11.987], [1.178, 2.295, -11.951], [2.419, 1.359, -10.082], [2.546, 6.956, -9.964], [4.946, 2.891, -9.848], [1.618, 0.016, -9.179], [1.577, 5.67, -9.036], [4.172, 4.336, -9.006], [4.148, 7.119, -8.99], [3.979, 1.416, -8.965], [1.697, 2.692, -8.925], [4.925, 8.561, -8.104], [2.507, 4.336, -8.111], [4.99, 5.731, -7.846], [2.475, 1.479, -7.29], [0.745, 7.308, -6.799], [0.984, 4.318, -6.779], [0.706, 1.301, -6.764], [3.294, 5.611, -6.751], [3.271, 3.02, -6.702], [3.428, -0.008, -6.73], [0.022, 2.929, -5.88], [2.469, 7.137, -5.942], [4.979, -0.026, -5.27], [2.504, 4.344, -5.307], [1.737, 8.51, -4.515], [4.226, 1.564, -4.508], [1.526, 2.877, -4.518], [4.234, 4.186, -4.483], [1.729, 5.891, -4.504], [3.996, 7.181, -4.499], [2.492, 1.439, -3.657], [-0.0, 5.755, -3.657], [-0.0, 2.878, -3.064], [2.492, 7.194, -3.064], [0.757, 4.445, -2.24], [3.249, 2.75, -2.24], [0.979, 1.439, -2.24], [3.249, 0.128, -2.24], [0.757, 7.066, -2.24], [3.471, 5.755, -2.24], [2.492, 4.316, -1.417], [-0.0, 0.0, -1.417], [2.492, 1.439, -0.823], [-0.0, 5.755, -0.823], [4.228, 1.311, -0.0], [1.736, 3.006, -0.0], [4.005, 4.316, -0.0], [1.736, 5.627, -0.0], [4.228, 7.322, -0.0], [1.513, 8.633, -0.0], [-0.0, 2.878, 0.823], [2.492, 7.194, 0.823], [2.492, 4.316, 1.417], [4.984, 8.633, 1.417], [3.249, 5.884, 2.24], [0.757, 4.188, 2.24], [3.471, 2.878, 2.24], [0.757, 1.567, 2.24], [3.249, 8.505, 2.24], [0.979, 7.194, 2.24], [-0.0, 5.755, 3.064], [2.492, 1.439, 3.064], [-0.0, 2.878, 3.657], [2.492, 7.194, 3.657], [1.732, 2.747, 4.508], [4.23, 4.441, 4.507], [1.515, 5.76, 4.504], [4.222, 7.066, 4.506], [1.742, 0.128, 4.507], [4.008, 1.443, 4.509], [2.491, 4.317, 5.299], [4.986, 8.633, 5.296], [0.001, 5.755, 5.892], [2.492, 1.441, 5.892], [0.984, 4.327, 6.751], [0.75, 7.322, 6.744], [3.257, 5.623, 6.752], [3.247, 3.001, 6.762], [0.761, 1.31, 6.764], [3.466, 0.007, 6.766], [0.005, 2.89, 7.527], [2.487, 7.183, 7.535], [4.973, 8.613, 8.13], [2.504, 4.34, 8.148], [1.53, 2.891, 8.985], [1.728, 8.49, 8.98], [1.732, 5.892, 8.994], [4.011, 7.189, 9.016], [4.227, 4.193, 9.02], [4.249, 1.571, 9.027], [2.483, 1.425, 9.646], [0.015, 5.755, 9.866], [2.502, 7.18, 10.374], [0.019, 2.92, 10.381], [0.806, 4.421, 11.22], [1.011, 1.451, 11.212], [3.287, 0.14, 11.227], [0.784, 7.141, 11.225], [3.434, 5.794, 11.296], [3.3, 2.815, 11.362], [0.047, 8.635, 12.153], [2.436, 4.449, 12.256], [2.558, 1.459, 12.456], [4.965, 5.917, 12.619], [3.78, 0.604, 14.292], [1.236, 0.597, 14.3], [2.484, 2.723, 14.356], [2.507, 7.062, 14.362], [3.752, 4.853, 14.417], [1.269, 4.883, 14.423], [0.013, 2.799, 14.468], [0.004, 7.055, 14.51], [2.503, 8.417, 16.316], [3.75, 1.983, 16.392], [1.246, 1.979, 16.395], [3.744, 6.28, 16.448], [1.257, 6.284, 16.453], [0.011, 4.131, 16.42], [0.009, 8.473, 16.434], [2.496, 4.133, 16.439], [3.748, 3.374, 18.448], [3.741, 7.697, 18.436], [1.253, 3.373, 18.449], [1.26, 7.7, 18.438], [0.008, 5.544, 18.474], [0.004, 1.222, 18.448], [2.501, 1.215, 18.418], [2.502, 5.528, 18.462], [1.257, 4.765, 20.48], [1.257, 0.456, 20.458], [3.746, 4.765, 20.48], [3.744, 0.455, 20.458], [2.499, 6.927, 20.472], [2.5, 2.608, 20.468], [0.01, 2.611, 20.471], [0.009, 6.928, 20.471], [3.745, 6.152, 22.503], [3.749, 1.847, 22.492], [1.259, 6.152, 22.503], [1.255, 1.848, 22.493], [0.009, 8.316, 22.463], [0.01, 4.001, 22.486], [2.503, 4.006, 22.514], [2.501, 8.327, 22.482]]}, "structure_relaxed_in_r2scan": {"lattice_angstrom": [[4.984, 0.0, 0.0], [0.0, 8.633, 0.0], [0.016, 2.317, 38.534]], "species": ["V", "Ni", "Ni", "Ni", "Ni", "Ni", "Ni", "V", "V", "V", "Ni", "Ni", "Ni", "Ni", "Ni", "Ni", "V", "Ga", "Ga", "O", "O", "O", "O", "O", "O", "Ga", "Ga", "Ga", "Ga", "O", "O", "O", "O", "O", "O", "Ga", "Ga", "Ga", "Ga", "O", "O", "O", "O", "O", "O", "Ga", "Ga", "Ga", "Ga", "O", "O", "O", "O", "O", "O", "Ga", "Ga", "Ga", "Ga", "O", "O", "O", "O", "O", "O", "Ga", "Ga", "Ga", "Ga", "O", "O", "O", "O", "O", "O", "Ga", "Ga", "Ga", "Ga", "O", "O", "O", "O", "O", "O", "Ga", "Ga", "Ga", "Ga", "O", "O", "O", "O", "O", "O", "Ga", "Ga", "Ga", "Ga", "O", "O", "O", "O", "O", "O", "Ga", "Ga", "Ga", "Ga", "O", "O", "O", "O", "O", "O", "Ga", "Ga", "V", "Ni", "Ni", "Ni", "Ni", "Ni", "Ni", "Ni", "V", "V", "V", "Ni", "Ni", "Ni", "Ni", "Ni", "Ni", "V", "Ni", "Ni", "Ni", "Ni", "V", "V", "Ni", "Ni", "Ni", "Ni", "Ni", "Ni", "V", "V", "Ni", "Ni", "Ni", "Ni", "Ni", "Ni", "V", "V", "Ni", "Ni"], "cartesian_positions_angstrom": [[2.466, 7.422, -14.072], [3.709, 5.268, -14.086], [1.215, 5.263, -14.084], [4.96, 7.433, -14.042], [4.958, 3.114, -14.023], [3.723, 0.95, -14.038], [1.212, 0.96, -14.037], [2.467, 3.132, -13.981], [4.935, 4.582, -12.147], [4.964, 0.176, -12.093], [2.462, 0.206, -12.026], [1.248, 6.704, -12.075], [3.691, 6.701, -12.074], [2.454, 4.531, -12.047], [3.72, 2.369, -11.956], [1.181, 2.39, -11.925], [2.411, 1.425, -10.13], [2.534, 7.012, -9.905], [4.935, 2.897, -9.822], [1.676, 0.076, -9.066], [1.586, 5.695, -8.983], [4.179, 4.347, -8.968], [4.161, 7.13, -8.954], [3.967, 1.422, -8.943], [1.684, 2.707, -8.889], [4.942, 8.58, -8.098], [2.506, 4.334, -8.098], [4.992, 5.742, -7.834], [2.476, 1.457, -7.367], [0.747, 7.316, -6.759], [0.982, 4.325, -6.744], [0.72, 1.302, -6.725], [3.298, 5.605, -6.719], [3.254, 2.999, -6.677], [3.437, 0.002, -6.692], [0.016, 2.92, -5.888], [2.477, 7.141, -5.942], [4.983, -0.023, -5.277], [2.498, 4.339, -5.306], [1.736, 8.504, -4.483], [4.231, 1.562, -4.476], [1.518, 2.882, -4.486], [4.228, 4.183, -4.464], [1.734, 5.891, -4.48], [3.999, 7.188, -4.472], [2.492, 1.439, -3.657], [0.0, 5.755, -3.657], [0.0, 2.878, -3.064], [2.492, 7.194, -3.064], [0.757, 4.445, -2.24], [3.249, 2.75, -2.24], [0.979, 1.439, -2.24], [3.249, 0.128, -2.24], [0.757, 7.066, -2.24], [3.471, 5.755, -2.24], [2.492, 4.316, -1.417], [0.0, 0.0, -1.417], [2.492, 1.439, -0.823], [0.0, 5.755, -0.823], [4.228, 1.311, 0.0], [1.736, 3.006, 0.0], [4.005, 4.316, 0.0], [1.736, 5.627, 0.0], [4.228, 7.322, 0.0], [1.513, 8.633, 0.0], [0.0, 2.878, 0.823], [2.492, 7.194, 0.823], [2.492, 4.316, 1.417], [4.984, 8.633, 1.417], [3.249, 5.884, 2.24], [0.757, 4.188, 2.24], [3.471, 2.878, 2.24], [0.757, 1.567, 2.24], [3.249, 8.505, 2.24], [0.979, 7.194, 2.24], [0.0, 5.755, 3.064], [2.492, 1.439, 3.064], [0.0, 2.878, 3.657], [2.492, 7.194, 3.657], [1.736, 2.75, 4.484], [4.23, 4.445, 4.484], [1.516, 5.754, 4.482], [4.227, 7.067, 4.484], [1.737, 0.129, 4.484], [4.006, 1.439, 4.484], [2.495, 4.316, 5.308], [4.986, 8.634, 5.304], [0.005, 5.757, 5.898], [2.493, 1.44, 5.896], [0.982, 4.319, 6.723], [0.756, 7.328, 6.721], [3.257, 5.624, 6.725], [3.25, 3.003, 6.73], [0.759, 1.311, 6.729], [3.472, 0.002, 6.732], [0.003, 2.885, 7.536], [2.492, 7.187, 7.54], [4.982, 8.62, 8.142], [2.5, 4.336, 8.153], [1.529, 2.88, 8.952], [1.743, 8.511, 8.95], [1.724, 5.896, 8.954], [4.008, 7.183, 8.967], [4.232, 4.186, 8.977], [4.245, 1.575, 8.976], [2.498, 1.44, 9.706], [0.007, 5.748, 9.858], [2.501, 7.183, 10.366], [0.017, 2.908, 10.382], [0.799, 4.423, 11.188], [1.0, 1.445, 11.204], [3.292, 0.136, 11.183], [0.776, 7.132, 11.182], [3.43, 5.772, 11.222], [3.27, 2.767, 11.273], [0.037, 8.616, 12.147], [2.456, 4.426, 12.233], [2.547, 1.426, 12.485], [4.981, 5.899, 12.59], [3.767, 0.569, 14.283], [1.211, 0.576, 14.279], [2.482, 2.724, 14.312], [2.483, 7.05, 14.363], [3.731, 4.842, 14.368], [1.262, 4.861, 14.383], [-0.015, 2.788, 14.396], [-0.018, 7.034, 14.482], [2.475, 8.409, 16.309], [3.732, 1.974, 16.353], [1.226, 1.977, 16.35], [3.72, 6.273, 16.407], [1.235, 6.274, 16.415], [-0.009, 4.119, 16.376], [-0.012, 8.466, 16.408], [2.478, 4.124, 16.393], [3.73, 3.368, 18.412], [3.721, 7.692, 18.402], [1.231, 3.37, 18.411], [1.238, 7.691, 18.404], [-0.013, 5.537, 18.429], [-0.011, 1.218, 18.406], [2.48, 1.217, 18.379], [2.482, 5.519, 18.425], [1.238, 4.769, 20.442], [1.239, 0.462, 20.42], [3.724, 4.768, 20.443], [3.723, 0.463, 20.419], [2.481, 6.93, 20.432], [2.481, 2.616, 20.428], [-0.01, 2.615, 20.435], [-0.011, 6.932, 20.432], [3.723, 6.17, 22.463], [3.729, 1.861, 22.455], [1.239, 6.169, 22.463], [1.234, 1.863, 22.456], [-0.012, 8.333, 22.425], [-0.011, 4.021, 22.452], [2.481, 4.017, 22.472], [2.478, 8.34, 22.438]]}}], "notes_on_the_results": {"notes": ["the search could add or remove atoms at the chemical potentials given, as if from a reservoir, and the interface energy includes what that gained; had the two crystals been their only source, with pure elements left over, the same cells would give 2.00 J/m², or less if those elements reacted in turn"]}, "run_times": ["structure search with the learned potential PET-MAD, 3 runs (159 to 232 atoms): 999 to 1,764 s each on 16 vCPUs (AMD EPYC).", "r²SCAN relaxation of a contact's cell in our DFT code, 2 runs (159 to 160 atoms): 320 to 1,497 s each on 16 vCPUs (AMD EPYC, Intel Xeon).", "r²SCAN single point of a contact's cell in our DFT code, 2 runs (159 to 160 atoms): 145 to 299 s each on 32 vCPUs (AMD EPYC, Intel Xeon).", "r²SCAN single point of the bulk semiconductor in our DFT code (10 atoms): 3 s on 16 vCPUs (AMD EPYC).", "r²SCAN single points of the bulk references in our DFT code, 6 runs (1 to 10 atoms): 3 to 12 s each on 8 vCPUs (AMD EPYC, Intel Xeon)."]}